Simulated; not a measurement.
{"formula": "Na3CeMn2Se6", "space_group": "C2/m", "property": "magnetic ground state among collinear orders", "method": {"name": "r²SCAN", "program": "dft", "known_error": "On compounds of Ce, Yb and the actinides in our tests, it told rightly whether a magnet has a net moment or is an antiferromagnet in 29 of 41, and gave moments to 30 of 43 that have no magnetic order. Its competing phases and elements may have used any of our builds. Put on one zero, their energies agreed within 0.13 meV per atom in nine of ten, but about one magnetic run in fifty ended in another state."}, "notes": ["The moments are spins alone, and a site's is that within a sphere whose radius is about 0.4 of its atom's shortest bond.", "A label such as Se1 counts that element's sites, in the structure's order.", "The polarisation is averaged over about 0.1 eV.", "r²SCAN leaves the 4f electron of trivalent Ce at the Fermi level, which can make an insulator a metal. A partly filled 4f shell has several states in r²SCAN, and a calculation can end in one that is up to 0.1 eV per atom above the lowest.", "Without a U, r²SCAN can turn an insulating sulfide or selenide with moments into a metal, as r²SCAN did GaV₄S₈ in our tests, though most such metals had no gap in HSE06 either.", "r²SCAN can give a metal moments that are too large, or that the real one lacks, and can choose the wrong order.", "The moment on Ce is the spin alone, without the orbital moment, which opposes the spin and is usually larger."], "caution": "Some of these results are doubtful; see the notes after them.", "values": {"magnetic_order": "ferromagnetic", "kind_of_order_is_decided_in_this_method": false, "net_moment_μB_per_formula_unit": 9.0, "magnetisation_T": 0.37, "site_moments_μB": {"Ce": 0.37, "Mn": 4.21, "Se1": -0.05, "Se2": -0.05}, "spin_polarisation_at_fermi_level_percent": 100, "whole_band_gap_of_the_insulating_spin_eV": 1.39, "list_of_orders": [{"order": "parallel spins", "energy_meV_per_magnetic_atom": 0}, {"order": "spins opposed in none of the Mn–Mn pairs at 3.94 Å, none at 3.96 Å and all at 7.32 Å", "energy_meV_per_magnetic_atom": 5.2}, {"order": "spins opposed in half of the Mn–Mn pairs at 3.94 Å, all at 3.96 Å and 3/4 at 7.32 Å (0.1 μB on Ce)", "energy_meV_per_magnetic_atom": 46}, {"order": "spins opposed in all of the Mn–Mn pairs at 3.94 Å, none at 3.96 Å and half at 7.32 Å (0.1 μB on Ce)", "energy_meV_per_magnetic_atom": 46}]}, "structure": {"cell": {"a": 6.824, "b": 11.839, "c": 7.322, "beta": 108.19}, "sites": [["Na", "2a", 0, 0, 0], ["Na", "4g", 0, 0.3375, 0], ["Ce", "2d", 0, 0.5, 0.5], ["Mn", "4h", 0, 0.1671, 0.5], ["Se", "4i", 0.2209, 0, 0.7195], ["Se", "8j", 0.2497, 0.1763, 0.2804]], "relaxed_in": "r²SCAN", "starting_structure": "a calculated one from the Alexandria database"}, "ground_state": {"method": "r²SCAN", "program": "dft", "energy_above_hull_meV_per_atom": 21}, "notes_on_the_results": {"notes": ["By their coarse meshes of k-points, the list's energies can be several meV off.", "The magnetic order is undecided, since the lowest states are too close to rank with confidence. One of them has opposed spins and no net moment, and the values are for another.", "This is the lowest state found from 16 collinear starts. The list's distances and energies, per Mn, are from rougher runs with fewer k-points, on the structure relaxed from parallel spins. With the full k-points, and relaxed only where that promised a gain, the best other state lies 4.0 meV per Mn higher. The list leaves out further states, from +49 up.", "It is a half-metal, with its gap in the minority spin."]}}